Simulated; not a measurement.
{"formula": "(C6H4S4)(C6O2I4)", "space_group": "P-1", "property": "orbital make-up of the electronic states", "method": {"name": "r²SCAN+rVV10, with Löwdin's projections of the states", "program": "our DFT code", "known_error": "In our tests on 61 crystals, our DFT code and VASP agreed within 0.05 eV on a centre and 1 point on a share nine times in ten, but another choice of orbitals often changes a share by 10 to 60% of itself, and typically moves a centre by 0.1 eV, or by 0.3 for an early metal's d and 0.7 for a metal's p."}, "notes": ["Our DFT code projects the states on free atoms' orbitals, made orthogonal by Löwdin's method, and our own script averages over energy, so counts and shares are approximate.", "A shell's centre is the mean energy of the middle 80% of its filled states, over all its element's atoms, and its marks are the means around their 10% and 90% points. Its count includes its share of the bonds, so a formally empty shell has one too.", "Energies are from the valence-band top, and states are counted down to −12 eV. A shell may have gaps between its marks, so its centre is a mean and needn't be a level. Weight in a distant band can pull a mark far out, and the centre too.", "The shares of the highest filled and the lowest empty state are means over any states that are degenerate with them. Those within 0.3 eV can differ, since a flatter band nearby can outweigh that state.", "The rest of the states lies in shells that aren't named, such as most elements' outer s, or in no orbital, as between the atoms.", "These states are calculated without spin–orbit coupling, which would split I 5p.", "The remaining notes are on the crystal's structure and ground state.", "r²SCAN+rVV10 can choose the wrong magnetic order, or give one to a crystal that really has none."], "caution": "Some of these results are doubtful; see the notes after them.", "values": {"filled_shells": {"C 2p": {"electrons_per_atom": 2.5, "centre_eV": -6.16, "lower_mark_eV": -10.0, "upper_mark_eV": -2.3}, "H 1s": {"electrons_per_atom": 0.6, "centre_eV": -8.02, "lower_mark_eV": -11.0, "upper_mark_eV": -5.5}, "O 2p": {"electrons_per_atom": 4.6, "centre_eV": -4.3, "lower_mark_eV": -7.6, "upper_mark_eV": -1.6}, "S 3p": {"electrons_per_atom": 3.7, "centre_eV": -5.19, "lower_mark_eV": -9.2, "upper_mark_eV": -2.3}, "I 5p": {"electrons_per_atom": 4.9, "centre_eV": -2.91, "lower_mark_eV": -5.9, "upper_mark_eV": -1.4}}, "shares_within_0.3_eV_of_the_valence_band_top_percent": {"C 2p": 42, "S 3p": 32, "O 2p": 17, "I 5p": 6, "the rest": 2}, "shares_within_0.3_eV_of_the_conduction_band_bottom_percent": {"S 3p": 45, "C 2p": 40, "O 2p": 9, "I 5p": 3, "the rest": 3}, "shares_of_the_highest_filled_state_percent": {"C 2p": 49, "O 2p": 34, "I 5p": 14, "the rest": 2}, "shares_of_the_lowest_empty_state_percent": {"S 3p": 60, "C 2p": 36, "I 5p": 1, "the rest": 3}}, "structure": {"cell": {"a": 6.862, "b": 7.511, "c": 9.739, "alpha": 110.7, "beta": 107.99, "gamma": 95.61}, "sites": [["C", "2i", 0.0365, 0.083, 0.1626], ["C", "2i", 0.0838, 0.5659, 0.0663], ["C", "2i", 0.1623, 0.0575, 0.9453], ["C", "2i", 0.1912, 0.1316, 0.1126], ["C", "2i", 0.3292, 0.7841, 0.3471], ["C", "2i", 0.4348, 0.8022, 0.2557], ["H", "2i", 0.3905, 0.8504, 0.4748], ["H", "2i", 0.4072, 0.1122, 0.7055], ["O", "2i", 0.2947, 0.114, 0.8979], ["S", "2i", 0.0812, 0.6322, 0.2545], ["S", "2i", 0.3104, 0.6711, 0.0549], ["I", "2i", 0.0661, 0.1944, 0.4003], ["I", "2i", 0.4874, 0.3111, 0.2652]], "relaxed_in": "r²SCAN+rVV10", "starting_structure": "a measured one from the Crystallography Open Database"}, "ground_state": {"method": "r²SCAN+rVV10", "program": "our DFT code", "energy_above_hull_meV_per_atom": 385, "magnetic_order": "ferrimagnetic"}, "notes_on_the_results": {"notes": ["What a shell has below the lowest energy that is counted, as in the 2s bands of N, O and F, is left out, so its count can be short. That limit may run through a band here, so the marks and centres of C 2p and H 1s may depend on it.", "The remaining notes are on the crystal's structure and ground state.", "Its volume ends 6% smaller than in the measured structure from which it began. The calculation leaves out thermal and zero-point expansion.", "In r²SCAN+rVV10, a gap as narrow as this crystal's is often half the real one, or less."]}, "run_times": {"this_property": ["Our DFT code, r²SCAN+rVV10 single point with density of states (26 atoms, 100 k-points, 504-point k-mesh for the density of states, spin-polarised): 1.8 min on 16 vCPUs (AMD EPYC)."]}}